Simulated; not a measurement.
{"formula": "Ba2Mn3Sb2O2", "space_group": "I4/mmm", "property": "surface energy and work function", "of": {"face": "(1 0 1)", "termination": "half a plane of MnO, with Sb at 0.72 Å beneath it as cut"}, "method": {"name": "r²SCAN on a slab", "program": "dft", "known_error": "In our r²SCAN tests on four faces of Fe and Ni, work functions were 0.25 to 1.0 eV too low, and Fe's mean surface energy matched measurement; other magnets' are untested."}, "notes": ["Those differ slightly, which adds to the error of any difference between the runs, and can by itself fail a check.", "The slab was started in the crystal's magnetic order, and no other was tried at the face.", "The surface stress is rough: in our test on one face of a metal, it went from 0.8 to 1.9 N/m with the mesh and the thickness.", "The moments are sizes, for each element's outermost atoms, however deep those lie. Each is within a sphere whose radius is about 0.4 of its atom's shortest bond, so a change in that bond at the face changes the value by that alone.", "The cut leaves half of one plane on each side, and a face that ends in a whole plane can have very different values.", "The slab is bare and stoichiometric. A learned potential (PET-OMat) chose its cut and starting positions, from which r²SCAN relaxed it. A reconstruction may have been missed, and no other thickness was tried.", "The values leave out spin–orbit coupling.", "The remaining notes are on the crystal's structure and ground state.", "r²SCAN can give a metal moments that are too large, or that the real one lacks, and can choose the wrong order.", "r²SCAN's large moments on Mn made several metals' volumes over 5% too large in our tests."], "caution": "The crystal's structure or ground state is in some doubt; see the notes after the results.", "structure": {"cell": {"a": 4.337, "c": 20.983}, "sites": [["Ba", "4e", 0, 0, 0.4176], ["Mn", "2a", 0, 0, 0], ["Mn", "4d", 0, 0.5, 0.25], ["Sb", "4e", 0, 0, 0.1706], ["O", "4c", 0, 0.5, 0]], "relaxed_in": "r²SCAN", "starting_structure": "a calculated one from the Materials Project", "slab": {"atoms": 54, "thickness_A": 12.7, "surface_cell": {"a": 4.34, "b": 21.42, "gamma": 90.0}}}, "values": {"surface_energy_J_per_m2": 0.82, "work_function_eV": 3.21, "tensile_surface_stress_averaged_over_directions_N_per_m": 0.3, "outer_atoms_move_out_from_slab_middle_A": {"Mn": -0.36, "O": -0.35}, "moment_within_spheres_of_topmost_atoms_μB": {"Mn": 4.01}, "their_moment_within_spheres_in_the_crystal_μB": {"Mn": 4.09}}, "ground_state": {"method": "r²SCAN", "program": "dft", "energy_above_hull_meV_per_atom": 9, "magnetic_order": "antiferromagnetic"}, "notes_on_the_results": {"notes": ["The cut breaks 8.6 Ba–Sb (3.58 Å), 4.3 Ba–O (2.77 Å), 4.3 Mn–Mn (3.07 Å), 4.3 Mn–Sb (2.74 Å) and 2.1 Mn–O (2.16 Å) bonds per nm², for the two new faces together.", "Another cut of this face gives 0.83 J/m², as the mean of its two sides.", "The remaining notes are on the crystal's structure and ground state.", "In its magnetic order, a distortion shifts atoms by up to 0.01 Å, which is averaged out in the structure that is given.", "The ground state's bands, in r²SCAN, touch or overlap only slightly, and that functional can close a real gap."]}, "run_times": {"this_property": ["The learned potential PET-OMat, first guess at the structure, which DFT may not use (18 atoms): 9 s on 4 vCPUs (AMD EPYC).", "The learned potential PET-OMat, screening and relaxations of candidate slabs, 5 runs: from 42 s (at most 117 atoms, 1 face) to 4.2 min (at most 96 atoms, 12 faces) on 16 vCPUs, summing to 7.9 min.", "r²SCAN relaxation in a fixed cell, 4 runs (54 atoms, 18 k-points, spin-polarised, cell with vacuum): from 5.9 min (6 steps) to 7.9 min (7 steps) on 16 vCPUs (AMD EPYC), summing to 28 min.", "r²SCAN single point, 7 runs (spin-polarised): from 44 s (18 atoms, 702 k-points) to 5.2 min (54 atoms, 39 k-points, cell with vacuum) on 16 vCPUs (AMD EPYC), summing to 21 min.", "r²SCAN relaxation in a fixed cell (36 atoms, 45 k-points, spin-polarised, cell with vacuum, 7 steps): 31 min on 16 vCPUs (AMD EPYC).", "r²SCAN single point (36 atoms, 91 k-points, spin-polarised, cell with vacuum): 22 min on 16 vCPUs (AMD EPYC).", "Together these used 30 vCPU-hours.", "These runs were for 5 cuts of its faces together."]}}